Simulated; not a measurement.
{"layers_of": "N(CH3)2", "formula": "C2H6N", "series": "Only the coverage changes.", "face": "ε-TaN(10-11)", "about": "Part of a network of reactions for the thermal atomic layer deposition of TaN on itself. The slab was cut from the crystal at rev-vdW-DF2's lattice (a = 5.210, c = 2.913 Å), and is 9.2 Å thick, with its lowest 58% of atoms held and N outermost. In rev-vdW-DF2 it had the lowest surface energy of 12 endings with the film's own formula, of 4 low-index faces that aren't polar, each in its smallest cell. In rev-vdW-DF2's tests of this slab with Cl, CO and an adatom, a finer k-mesh than the energies' moved an energy of adsorption by up to 0.02 eV (0.7%), a wider cell (where the site was the same) by 0.006 eV (0.3%), and more held layers by 0.03 eV (1.1%), where the percentages are of those energies' mean size. Vibrations are taken on a rigid slab, so by the reduced mass the stretch of a bond to one of its N, other than H's, can be a quarter or more too low. The film is taken to be this form of the crystal, though it may grow in another, or be amorphous.", "method": "Plane-wave PAW DFT in our DFT code. rev-vdW-DF2 made the structures and vibrations, from starts that learned potentials proposed, and r²SCAN+rVV10, optB88-vdW and RPBE are single points on those structures. optB88-vdW is close kin to rev-vdW-DF2, so their agreement shows little. RPBE has no dispersion, so it binds large fragments too weakly, to the slab and to each other. A star marks what is adsorbed. Energies are electronic, with no zero-point energy unless they say so. PET-MAD ran with D3 dispersion. The slab is Ta48N48, with its lowest 56 atoms held, in a cell of 1.12 nm² by 27.5 Å, with a dipole correction. Its k-mesh is 2×2 shifted for structures and 3×3 shifted for energies, which are extrapolated from a Gaussian smearing of 0.2 eV. Each energy had a search for lower electronic states. rev-vdW-DF2's also tested for a magnet, and the other methods have spin only where it found one. Each layer is the lowest that was found with every copy whole and touching the slab, and with no atom of the slab over about 1.8 Å from its site. It has to repeat with the cell, so an order that doesn't fit is missed. Copies may not come within bonding distance, of about 1.25 single bonds, except by metal, Si or B atoms, or as bare P. Nothing here tests a layer against breaking up, or against a compound of the film.", "known_errors": ["Against 9 binding energies of H, O and small molecules on Ru, Rh and Ir, derived from measurements, the mean absolute error was 0.33 eV (29% of the mean size) in rev-vdW-DF2, 0.49 (43%) in r²SCAN+rVV10, 0.33 (29%) in optB88-vdW and 0.29 (25%) in RPBE. In rev-vdW-DF2, all of them were too strong. RPBE's error is mostly that of NH₃ and two alkanes, which it binds too weakly or not at all. In rev-vdW-DF2, 7 differences between them of over 0.2 eV (0.61 on average) were 25% off, and 100% had the right sign. So rev-vdW-DF2 missed our pass mark (0.2 eV and 25%, with differences under 50% off and 85% right in sign). Trends between faces are barely tested. No measured case had a halogen, a precursor or a large ligand, or was on Mo or a compound.", "Against the 7 densest layers seen in vacuum on Ru and Rh, the mean absolute error was 0.10 of a layer (17% of the mean size) in rev-vdW-DF2, 0.14 (23%) in r²SCAN+rVV10, 0.10 (17%) in optB88-vdW and 0.08 (14%) in RPBE. Ours end where one more molecule binds by under 30 kT, partly at assumed temperatures, and Cl's and Br's were 56% and 31% too dense in rev-vdW-DF2, though slow sticking may limit the measured ones. Against 2 measured falls of binding with coverage on Ru, the mean absolute error was 0.18 eV (41% of the mean size) in rev-vdW-DF2, 0.15 (34%) in r²SCAN+rVV10, 0.18 (40%) in optB88-vdW and 0.07 (16%) in RPBE. So rev-vdW-DF2 met our pass mark (20% in the layers, and 0.2 eV and 50% in the falls). No measured case was of a large ligand, or on Mo or a compound.", "For 42 random fragments and faces, a search twice as long from another seed differed by 0.010 eV a copy on average over 216 counts (4% of their mean change with coverage), and 0.24 at worst, where no atom of the slab had moved by over 0.8 Å. Where one had, it was 0.037 eV a copy on average over 69 counts (11% of their mean change with coverage), and 0.23 at worst.", "In 54 random cases with no spin in the narrower cells, VASP's r²SCAN+rVV10 gave the changes in a copy's mean energy with coverage within 0.011 eV of this program's on average (2.4% of their mean size), and 0.05 eV at worst."], "search": "At each count the learned potential PET-MAD began 64 to 128 relaxations, of ordered and random arrangements and of changes to the lowest. Another learned potential also ranked the lowest, with short anneals. DFT relaxed up to 4 of each count, and a lower one may exist.", "reaction": "2 CH4(g) + NH3(g) → N(CH3)2* + 2.5 H2(g)", "how_to_read": "A further copy's energy is the mean for those added since the row before. Structures have z from the clean slab's highest atom, and leave out H. Distances between copies leave out H.", "clean_face_in_rev-vdW-DF2": {"sides_Å": [[10.74, 0.0], [0.0, 10.42]], "repeats_of_its_smallest_cell": 4, "work_function_eV": 4.28, "highest_atoms_Å": "N 3.90 6.23 -2.36; N 9.27 8.84 -2.36; N 3.90 1.02 -2.36; N 9.27 3.63 -2.36; N 3.04 3.61 -1.82; N 8.41 6.21 -1.82; N 3.04 8.82 -1.82; N 8.41 1.00 -1.82; Ta 4.98 2.63 -1.22; Ta 10.35 5.23 -1.22; Ta 4.98 7.84 -1.22; Ta 10.35 0.02 -1.22; Ta 1.49 2.60 -0.89; Ta 6.86 5.21 -0.89; Ta 1.49 7.81 -0.89; Ta 6.86 0.00 -0.89; N 1.63 5.80 -0.83; N 7.01 8.41 -0.83; N 1.64 0.59 -0.83; N 7.01 3.20 -0.83; Ta 3.73 5.24 -0.56; Ta 9.10 7.85 -0.56; Ta 3.73 0.03 -0.56; Ta 9.10 2.64 -0.56; N 10.74 3.59 0.00; N 5.37 6.20 0.00; N 10.74 8.80 0.00; N 5.37 0.99 0.00"}, "layers": [{"copies": 1, "per_nm²": 0.9, "each_further_copy_eV": {"rev-vdW-DF2": 0.05, "r²SCAN+rVV10": 0.14, "optB88-vdW": -0.08, "RPBE": 1.12, "range": "1.20 eV, 345% of their mean size (0.22 eV without RPBE)", "signs": "differ"}, "in_rev-vdW-DF2": {"copies_by_their_bonds": {"N to 1 Ta": 1}, "bonds_to_the_slab_Å": {"N–Ta": "2.02"}, "mean_bader_charge_e": -0.46, "work_function_eV": 3.94, "largest_move_of_a_slab_atom_Å": 0.16, "structure_Å": "C -1.44 1.41 2.27; N -2.40 2.10 1.41; C -3.56 2.53 2.18"}}, {"copies": 2, "per_nm²": 1.8, "each_further_copy_eV": {"rev-vdW-DF2": 0.03, "r²SCAN+rVV10": 0.12, "optB88-vdW": -0.13, "RPBE": 1.15, "range": "1.28 eV, 358% of their mean size (0.25 eV without RPBE)", "signs": "differ"}, "mean_of_all_copies_eV": {"rev-vdW-DF2": 0.04, "r²SCAN+rVV10": 0.13, "optB88-vdW": -0.1, "RPBE": 1.14}, "in_rev-vdW-DF2": {"copies_by_their_bonds": {"N to 1 Ta": 2}, "bonds_to_the_slab_Å": {"N–Ta": "2.02"}, "to_the_nearest_other_copy_Å": "4.57", "mean_bader_charge_e": -0.47, "work_function_eV": 3.71, "largest_move_of_a_slab_atom_Å": 0.16, "structure_Å": "C 7.19 7.72 2.18; N 8.35 7.29 1.41; C 9.29 6.57 2.27; C 9.29 1.37 2.27; N 8.35 2.08 1.41; C 7.19 2.52 2.18"}}, {"copies": 3, "per_nm²": 2.7, "each_further_copy_eV": {"rev-vdW-DF2": 0.1, "r²SCAN+rVV10": 0.19, "optB88-vdW": -0.07, "RPBE": 1.29, "range": "1.36 eV, 330% of their mean size (0.26 eV without RPBE)", "signs": "differ"}, "mean_of_all_copies_eV": {"rev-vdW-DF2": 0.06, "r²SCAN+rVV10": 0.15, "optB88-vdW": -0.09, "RPBE": 1.19}, "in_rev-vdW-DF2": {"copies_by_their_bonds": {"N to 1 Ta": 3}, "bonds_to_the_slab_Å": {"N–Ta": "2.02 to 2.04"}, "to_the_nearest_other_copy_Å": "3.71 to 3.76", "mean_bader_charge_e": -0.49, "work_function_eV": 3.61, "largest_move_of_a_slab_atom_Å": 0.17, "structure_Å": "C 7.24 7.75 2.18; N 8.37 7.26 1.41; C 9.28 6.51 2.28; C 9.19 1.38 2.28; N 8.29 2.13 1.41; C 7.13 2.59 2.16; C 1.91 10.46 2.16; N 2.95 9.80 1.39; C 3.64 8.84 2.26"}}, {"copies": 4, "per_nm²": 3.6, "each_further_copy_eV": {"rev-vdW-DF2": 0.04, "r²SCAN+rVV10": 0.13, "optB88-vdW": -0.15, "RPBE": 1.31, "range": "1.46 eV, 358% of their mean size (0.28 eV without RPBE)", "signs": "differ"}, "mean_of_all_copies_eV": {"rev-vdW-DF2": 0.05, "r²SCAN+rVV10": 0.15, "optB88-vdW": -0.11, "RPBE": 1.22}, "in_rev-vdW-DF2": {"copies_by_their_bonds": {"N to 1 Ta": 4}, "bonds_to_the_slab_Å": {"N–Ta": "2.02 to 2.04"}, "to_the_nearest_other_copy_Å": "3.67 to 3.69", "mean_bader_charge_e": -0.49, "work_function_eV": 3.51, "largest_move_of_a_slab_atom_Å": 0.18, "structure_Å": "C 1.80 10.30 2.15; N 2.95 9.82 1.39; C 3.84 9.05 2.25; C 7.19 2.44 2.20; N 8.45 2.27 1.50; C 9.50 1.90 2.46; C 1.79 5.25 2.17; N 2.98 4.85 1.46; C 3.95 4.25 2.37; C 7.31 7.85 2.15; N 8.32 7.13 1.38; C 8.94 6.13 2.23"}}, {"copies": 5, "per_nm²": 4.5, "each_further_copy_eV": {"rev-vdW-DF2": 1.13, "r²SCAN+rVV10": 1.19, "optB88-vdW": 1.02, "RPBE": 3.16, "range": "2.14 eV, 132% of their mean size (0.17 eV without RPBE)", "signs": "agree"}, "mean_of_all_copies_eV": {"rev-vdW-DF2": 0.27, "r²SCAN+rVV10": 0.36, "optB88-vdW": 0.12, "RPBE": 1.61}, "in_rev-vdW-DF2": {"copies_by_their_bonds": {"N to 1 Ta": 4, "N to 2 Ta": 1}, "bonds_to_the_slab_Å": {"N–Ta": "2.03 to 2.26"}, "to_the_nearest_other_copy_Å": "2.88 to 3.60", "mean_bader_charge_e": -0.51, "work_function_eV": 3.35, "largest_move_of_a_slab_atom_Å": 0.28, "structure_Å": "C 1.59 5.99 2.08; N 2.94 5.82 1.57; C 3.86 6.00 2.68; C 3.50 2.87 1.61; N 4.52 3.54 0.78; C 5.70 3.61 1.67; C 9.77 2.67 2.64; N 8.99 2.06 1.57; C 8.23 0.96 2.14; C 8.92 6.19 2.26; N 8.29 7.17 1.38; C 7.28 7.90 2.13; C 1.73 10.44 2.13; N 2.93 10.01 1.43; C 3.93 9.56 2.40"}}, {"copies": 6, "per_nm²": 5.4, "each_further_copy_eV": {"rev-vdW-DF2": 2.44, "r²SCAN+rVV10": 2.43, "optB88-vdW": 2.35, "RPBE": 4.57, "range": "2.22 eV, 75% of their mean size (0.09 eV without RPBE)", "signs": "agree"}, "mean_of_all_copies_eV": {"rev-vdW-DF2": 0.63, "r²SCAN+rVV10": 0.7, "optB88-vdW": 0.49, "RPBE": 2.1}, "in_rev-vdW-DF2": {"copies_by_their_bonds": {"N to 1 Ta": 4, "N to 2 Ta": 2}, "bonds_to_the_slab_Å": {"N–Ta": "2.04 to 2.26"}, "to_the_nearest_other_copy_Å": "2.86 to 3.20", "mean_bader_charge_e": -0.52, "work_function_eV": 3.38, "largest_move_of_a_slab_atom_Å": 0.32, "structure_Å": "C 9.22 4.56 2.21; N 8.58 3.34 1.73; C 8.02 2.76 2.94; C 7.20 7.78 2.18; N 8.50 7.64 1.54; C 9.52 7.73 2.59; C 2.36 9.40 2.27; N 3.52 9.95 1.59; C 4.54 10.19 2.61; C 5.48 3.50 1.68; N 4.36 3.53 0.73; C 3.22 2.98 1.50; C 1.70 5.84 2.15; N 3.02 5.91 1.56; C 3.98 6.12 2.64; C 8.61 0.38 1.37; N 9.80 0.95 0.72; C 10.82 1.17 1.77"}}, {"copies": 7, "per_nm²": 6.3, "each_further_copy_eV": {"rev-vdW-DF2": 3.8, "r²SCAN+rVV10": 3.84, "optB88-vdW": 3.82, "RPBE": 6.24, "range": "2.44 eV, 55% of their mean size (0.04 eV without RPBE)", "signs": "agree"}, "mean_of_all_copies_eV": {"rev-vdW-DF2": 1.08, "r²SCAN+rVV10": 1.15, "optB88-vdW": 0.97, "RPBE": 2.69}, "in_rev-vdW-DF2": {"copies_by_their_bonds": {"N to 1 Ta": 4, "C to 1 Ta; N to 2 Ta": 1, "N to 2 Ta": 1, "C to 2 Ta; H to 1 Ta (×2); N to 2 Ta": 1}, "bonds_to_the_slab_Å": {"C–Ta": "2.51 to 2.74", "H–Ta": "2.12 to 2.20", "N–Ta": "2.06 to 2.30"}, "to_the_nearest_other_copy_Å": "2.59 to 3.18", "mean_bader_charge_e": -0.53, "work_function_eV": 3.41, "largest_move_of_a_slab_atom_Å": 0.31, "structure_Å": "C 8.49 5.78 1.35; N 9.74 6.13 0.68; C 10.88 6.18 1.59; C 5.32 3.61 1.76; N 4.31 3.51 0.71; C 3.12 2.96 1.39; C 9.42 8.56 2.73; N 8.50 8.43 1.62; C 7.17 8.50 2.19; C 2.64 5.51 2.94; N 3.38 5.97 1.77; C 4.46 6.81 2.31; C 2.47 9.30 2.35; N 3.52 10.02 1.65; C 4.42 10.53 2.68; C 10.75 0.80 1.68; N 9.74 0.83 0.62; C 8.39 0.65 1.11; C 7.93 2.80 2.96; N 8.95 3.03 1.95; C 10.09 3.49 2.73"}}, {"copies": 8, "per_nm²": 7.1, "each_further_copy_eV": {"rev-vdW-DF2": 4.89, "r²SCAN+rVV10": 4.99, "optB88-vdW": 4.95, "RPBE": 7.24, "range": "2.35 eV, 43% of their mean size (0.10 eV without RPBE)", "signs": "agree"}, "mean_of_all_copies_eV": {"rev-vdW-DF2": 1.56, "r²SCAN+rVV10": 1.63, "optB88-vdW": 1.46, "RPBE": 3.26}, "in_rev-vdW-DF2": {"copies_by_their_bonds": {"N to 1 Ta": 4, "C to 2 Ta; H to 1 Ta (×2); N to 2 Ta": 3, "C to 1 Ta; N to 2 Ta": 1}, "bonds_to_the_slab_Å": {"C–Ta": "2.41 to 2.77", "H–Ta": "1.98 to 2.24", "N–Ta": "2.12 to 2.35"}, "to_the_nearest_other_copy_Å": "2.60 to 2.81", "mean_bader_charge_e": -0.54, "work_function_eV": 3.62, "largest_move_of_a_slab_atom_Å": 0.36, "structure_Å": "C 4.88 5.65 2.73; N 3.67 5.94 1.99; C 2.75 6.34 3.05; C 4.83 0.91 2.67; N 3.61 0.56 1.95; C 2.72 0.21 3.05; C 9.40 3.37 2.74; N 8.50 3.19 1.63; C 7.18 3.15 2.22; C 10.85 0.96 1.58; N 9.72 0.91 0.66; C 8.46 0.55 1.33; C 5.33 8.56 1.65; N 4.32 8.66 0.61; C 2.98 8.49 1.13; C 10.71 6.08 1.63; N 9.67 6.03 0.62; C 8.33 5.88 1.15; C 10.11 8.71 2.75; N 8.96 8.26 1.98; C 7.94 8.09 3.00; C 4.13 3.29 1.06; N 2.72 3.53 0.91; C 2.16 3.48 2.27"}}], "denser_layers": "The search stopped once further copies bound over 3.5 eV more weakly than a lone one on PET-MAD. Beyond 6 in the cell further copies bind over 3.5 eV more weakly than a lone one in rev-vdW-DF2, so those rows are forced packings. A real layer may saturate well before that.", "whether_the_methods_agree_on_further_copies": {"margin_eV": 0.05, "on_each_member's_sign": {"agree": 4, "disagree": 4}, "on_each_pair's_order": {"agree": 23, "disagree": 1, "too_close_to_tell": 4}}, "run_times": ["a search for a fragment's layers with the learned potential PET-MAD (168 atoms): 3,594 s on 16 vCPUs (AMD EPYC).", "anneals by molecular dynamics, and relaxations with a learned potential, and not DFT, 8 runs (105 to 168 atoms): 82 to 141 s each on one shared H100.", "relaxations with a learned potential, and not DFT, 8 runs (105 to 168 atoms): 2 s each on one shared H100.", "rev-vdW-DF2 relaxation of a slab in our DFT code, 28 runs (96 to 168 atoms): 72 to 1,110 s each on 16 vCPUs (AMD EPYC, Intel Xeon).", "a run of our DFT code that needed more memory (105 atoms): 1,697 s on 16 vCPUs (Intel Xeon).", "rev-vdW-DF2 single point on a slab in our DFT code, with a search for lower electronic states (105 atoms): 409 s on 32 vCPUs (Intel Xeon).", "r²SCAN+rVV10 single point on a slab in our DFT code, with a search for lower electronic states, 9 runs (96 to 168 atoms): 244 to 1,031 s each on 16 vCPUs (AMD EPYC, Intel Xeon).", "optB88-vdW single point on a slab in our DFT code, with a search for lower electronic states, 9 runs (96 to 168 atoms): 98 to 465 s each on 16 vCPUs (AMD EPYC, Intel Xeon).", "RPBE single point on a slab in our DFT code, with a search for lower electronic states, 9 runs (96 to 168 atoms): 73 to 174 s each on 16 vCPUs (AMD EPYC, Intel Xeon).", "rev-vdW-DF2 single point on a slab in our DFT code, with a search for lower electronic states, 9 runs (96 to 168 atoms): 88 to 1,961 s each on 16 vCPUs (AMD EPYC, Intel Xeon)."]}